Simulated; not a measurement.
{"formula": "C6H17Cl2N3O5Pt", "space_group": "P-1", "property": "orbital make-up of the electronic states", "method": {"name": "r²SCAN+rVV10, with Löwdin's projections of the states", "program": "our DFT code", "known_error": "In our tests on 61 crystals, our DFT code and VASP agreed within 0.05 eV on a centre and 1 point on a share nine times in ten, but another choice of orbitals often changes a share by 10 to 60% of itself, and typically moves a centre by 0.1 eV, or by 0.3 for an early metal's d and 0.7 for a metal's p."}, "notes": ["Our DFT code projects the states on free atoms' orbitals, made orthogonal by Löwdin's method, and our own script averages over energy, so counts and shares are approximate.", "A shell's centre is the mean energy of the middle 80% of its filled states, over all its element's atoms, and its marks are the means around their 10% and 90% points. Its count includes its share of the bonds, so a formally empty shell has one too.", "What a shell has below the lowest energy that is counted, as in the 2s bands of N, O and F, is left out, so its count can be short.", "Energies are from the valence-band top, and states are counted down to −12 eV. A shell may have gaps between its marks, so its centre is a mean and needn't be a level. Weight in a distant band can pull a mark far out, and the centre too.", "The shares of the highest filled and the lowest empty state are means over any states that are degenerate with them. Those within 0.3 eV can differ, since a flatter band nearby can outweigh that state.", "The rest of the states lies in shells that aren't named, such as most elements' outer s, or in no orbital, as between the atoms. Most metals' empty p shells aren't projected on, so their neighbours' counts and shares take in part of that weight.", "These states are calculated without spin–orbit coupling, which would split Pt 5d.", "The remaining notes are on the crystal's structure and ground state.", "In a crystal of molecules, the gap in r²SCAN+rVV10 was typically 35 to 45% narrower than by G₀W₀ in our tests."], "values": {"filled_shells": {"N 2p": {"electrons_per_atom": 3.9, "centre_eV": -5.87, "lower_mark_eV": -8.1, "upper_mark_eV": -1.3}, "H 1s": {"electrons_per_atom": 0.6, "centre_eV": -5.56, "lower_mark_eV": -9.3, "upper_mark_eV": -2.2}, "Pt 5d": {"electrons_per_atom": 7.9, "centre_eV": -3.52, "lower_mark_eV": -6.9, "upper_mark_eV": -0.7}, "C 2p": {"electrons_per_atom": 2.6, "centre_eV": -5.06, "lower_mark_eV": -8.1, "upper_mark_eV": -2.9}, "O 2p": {"electrons_per_atom": 4.7, "centre_eV": -3.46, "lower_mark_eV": -7.8, "upper_mark_eV": -0.6}, "Cl 3p": {"electrons_per_atom": 5.5, "centre_eV": -1.76, "lower_mark_eV": -4.1, "upper_mark_eV": -0.7}}, "shares_within_0.3_eV_of_the_valence_band_top_percent": {"N 2p": 43, "O 2p": 31, "H 1s": 13, "C 2p": 8, "Cl 3p": 2, "Pt 5d": 1, "the rest": 2}, "shares_within_0.3_eV_of_the_conduction_band_bottom_percent": {"Pt 5d": 43, "Cl 3p": 16, "N 2p": 15, "O 2p": 14, "H 1s": 1, "C 2p": 1, "the rest": 9}, "shares_of_the_highest_filled_state_percent": {"N 2p": 42, "O 2p": 32, "H 1s": 14, "C 2p": 8, "Pt 5d": 1, "Cl 3p": 1, "the rest": 2}, "shares_of_the_lowest_empty_state_percent": {"Pt 5d": 46, "O 2p": 24, "N 2p": 9, "Cl 3p": 9, "H 1s": 2, "C 2p": 1, "the rest": 8}}, "structure": {"cell": {"a": 7.617, "b": 8.895, "c": 10.127, "alpha": 94.29, "beta": 96.01, "gamma": 108.33}, "sites": [["N", "2i", 0.0438, 0.2255, 0.4447], ["N", "2i", 0.3226, 0.4932, 0.6126], ["N", "2i", 0.4388, 0.8022, 0.9221], ["H", "2i", 0.0251, 0.7251, 0.9129], ["H", "2i", 0.0532, 0.114, 0.425], ["H", "2i", 0.0665, 0.901, 0.8324], ["H", "2i", 0.0873, 0.7765, 0.5967], ["H", "2i", 0.1396, 0.3004, 0.3947], ["H", "2i", 0.1684, 0.9077, 0.9996], ["H", "2i", 0.1719, 0.6278, 0.2082], ["H", "2i", 0.2787, 0.1667, 0.0781], ["H", "2i", 0.3046, 0.5977, 0.651], ["H", "2i", 0.3297, 0.4978, 0.5127], ["H", "2i", 0.3496, 0.8427, 0.1081], ["H", "2i", 0.4204, 0.6704, 0.0859], ["H", "2i", 0.414, 0.2096, 0.2396], ["H", "2i", 0.4277, 0.3623, 0.1326], ["H", "2i", 0.4478, 0.4887, 0.656], ["H", "2i", 0.4112, 0.1387, 0.8866], ["H", "2i", 0.4522, 0.0628, 0.6101], ["Pt", "2i", 0.1075, 0.3004, 0.6452], ["C", "2i", 0.1298, 0.8385, 0.9017], ["C", "2i", 0.1726, 0.5583, 0.293], ["C", "2i", 0.2884, 0.8057, 0.8423], ["C", "2i", 0.3896, 0.1559, 0.5874], ["C", "2i", 0.412, 0.2363, 0.1366], ["C", "2i", 0.4481, 0.7944, 0.0652], ["O", "2i", 0.057, 0.5613, 0.377], ["O", "2i", 0.26, 0.1527, 0.6633], ["O", "2i", 0.2787, 0.7817, 0.7179], ["O", "2i", 0.2781, 0.4784, 0.3078], ["O", "2i", 0.439, 0.2455, 0.5033], ["Cl", "2i", 0.1466, 0.9143, 0.3188], ["Cl", "2i", 0.189, 0.3917, 0.8722]], "relaxed_in": "r²SCAN+rVV10", "starting_structure": "a measured one from the Crystallography Open Database"}, "ground_state": {"method": "r²SCAN+rVV10", "program": "our DFT code", "energy_above_hull_meV_per_atom": 179, "magnetic_order": "none"}, "run_times": {"this_property": ["Our DFT code, r²SCAN+rVV10 single point with density of states (68 atoms, 36 k-points, 336-point k-mesh for the density of states): 4.4 min on 16 vCPUs (Intel Xeon)."]}}